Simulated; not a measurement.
{"formula": "Fe7Co", "space_group": "Immm", "property": "phonon-limited electrical resistivity", "method": {"name": "Harmonic phonons and their coupling to each spin's electrons by linear response in PBEsol, without spin–orbit coupling, and then the Boltzmann equation with the spins held in the ground state's order, whose result our own script scales to the converged plasma energies", "program": "dft", "known_error": "It leaves out magnons and disorder of the spins, and in our tests it gave 0.24 to 0.79 times the measured resistivities of seven magnets that are ordered at 300 K, and Fe's current a polarisation of 21%, against 77% measured in a film (arXiv:2412.20531)."}, "notes": ["Its metals are perfectly ordered here, and a real alloy of them may not be. The resistivity is the ordered model's. Scattering by disorder is left out, and can far outweigh the phonons', so the disordered alloy's may be many times higher.", "The mesh of phonons stands for a supercell 12 Å wide.", "The resistivity that is given without an axis is the inverse of the conductivity's mean over directions, any mean free path is a mean too, and each plasma energy a root mean square.", "The current is shared between the spins by Ziman's formula, as if only phonons scattered, and no collision flipped a spin.", "Magnons and disorder of the spins are left out. They add to the resistivity and mix the two spins' currents, the more so the nearer the ordering temperature is, which isn't calculated here.", "A magnet's phonons are interpolated plainly, with no correction from the mesh for the Fermi surface, which can put λ a fifth or more off.", "These numbers are for spins that are held in order, which can itself make directions differ. If the real crystal orders only below 300 K, or not at all, then at 300 K its current isn't polarised, and any disordered moments may scatter more than the phonons do.", "It's in PBEsol since we don't run r²SCAN's linear response on magnets.", "The remaining notes are on the crystal's structure and ground state.", "r²SCAN puts the magnetic metals Cr, Fe and Co too low in energy beside many of their compounds, so one that has been made can seem unstable, most of all where that element is among its competing phases.", "r²SCAN can give a metal moments that are too large, or that the real one lacks, and can choose the wrong order."], "caution": "Some of these results are doubtful; see the notes after them.", "values": {"resistivity_300K_microohm_cm": 8.3, "resistivity_by_axis_300K_microohm_cm": {"a": 8.0, "b": 7.6, "c": 9.7}, "current_weighted_mean_free_path_300K_nm": 12, "currents_spin_polarisation_towards_the_majority_percent": 37, "largest_size_of_that_polarisation_along_any_direction_percent": 40, "carriers_by_spin": {"majority": {"plasma_energy_eV": 4.5, "states_at_fermi_level_per_eV_per_atom": 0.58, "electron_phonon_coupling_lambda": 0.23, "transport_electron_phonon_coupling": 0.25}, "minority": {"plasma_energy_eV": 3.0, "states_at_fermi_level_per_eV_per_atom": 0.26, "electron_phonon_coupling_lambda": 0.25, "transport_electron_phonon_coupling": 0.25}}}, "structure": {"cell": {"a": 2.846, "b": 4.043, "c": 16.128}, "sites": [["Fe", "2a", 0, 0, 0], ["Fe", "4i", 0, 0, 0.2501], ["Fe", "4j", 0.5, 0, 0.1258], ["Fe", "4j", 0.5, 0, 0.3768], ["Co", "2c", 0.5, 0.5, 0]], "relaxed_in": "r²SCAN", "starting_structure": "a calculated one from the Alexandria database"}, "ground_state": {"method": "r²SCAN", "program": "dft", "energy_above_hull_meV_per_atom": 3, "magnetic_order": "ferromagnetic"}, "notes_on_the_results": {"notes": ["The values aren't for the structure given, but for the one to which it relaxes again in PBEsol, where its volume is 5.7% smaller. The moments within its atoms' spheres are 17% below the ground state's, and its net moment is 17.62 μB per formula unit, against the ground state's 20.28.", "Any mean free path isn't scaled to the converged plasma energies, and its convergence wasn't checked. With an eighth of the points on the mesh for the Fermi surface, the resistivity differs by up to 2%. For any spin that carries much of the current, the full mesh's density of states is within 3% of the converged one. The phonons' own mesh wasn't refined. The phonons were calculated directly at none of the wavevectors that would double the primitive cell, so an instability there could be missed."]}, "run_times": {"this_property": ["PBEsol single point, 2 runs (8 atoms, spin-polarised): 7 s (96 k-points) and 26 s (1,200 k-points) on 4 vCPUs (AMD EPYC).", "PBEsol relaxation (8 atoms, 405 k-points, spin-polarised, 7 steps): 12 s on 16 vCPUs (AMD EPYC).", "PBEsol DFPT electron–phonon coupling with its ground state and Boltzmann resistivity (8 atoms, 405 k-points, 15-point q-mesh, 7,680-point fine k- and q-mesh, spin-polarised): 92 min on 60 vCPUs (AMD EPYC).", "Together these used 92 vCPU-hours."]}}